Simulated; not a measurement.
{"material": "amorphous B₀.₇Mg₀.₃O₁.₃₅ on GaN", "family": "amorphous insulators on GaN and silicon carbide", "design": {"channel": "GaN", "host": "B", "guest": "Mg", "share": 0.3, "nitrogen": 0}, "what": "one periodic stack of amorphous B₀.₇Mg₀.₃O₁.₃₅ and GaN(0001), with two interfaces", "formula": "Ga120Mg18B42H18N120O90", "method": "Quenched from the melt with the learned potential PET-MAD, and partly relaxed in r²SCAN with the channel's inner planes held. The barriers use this stack's line-up, HSE06 edges for the channel, and dielectric-dependent PBE0 edges for the vibrating glass. The channel is two mirrored halves, whose backs are capped with hydrogen and face each other across a gap.", "check_against_measurements": {"summary": "Barriers for holes were compared with 18 photoemission values from three groups, mostly of simple oxides on GaN. A change of insulator within one group's values was 0.63 eV off, against 1.03 eV for predicting no change, but among the metal oxides alone it was hardly better than predicting no change. Barriers for electrons failed the same check (1.6 eV off, no better than no change), and oxynitrides, the interface's own dipole and the other properties are unchecked.", "properties": {"barrier for holes": {"bar": "missed, with an error in a change of 0.63 eV, where 0.5 was allowed and predicting no change gives 1.03", "least_change_taken_as_resolved": "0.65 eV"}}, "failed": {"barrier for electrons": "an error in a change of 1.63 eV, against a bar of 0.50 and 1.60 for predicting no change"}}, "known_limit": "Against 12 measured cases on GaN and SiC, ten of this method's conduction edges were within about 0.8 eV, as often high as low. MgO's was about 3 eV too low, and that of an oxide of Al and Ti 1.5 eV too high. So a change in the barrier for electrons between insulators was no better than predicting none.", "caveats": ["By our own rule, a cell is partly crystallised if its cations' strongest Bragg peak is over half a perfect crystal's. Glassy ones have 0.15 to 0.4 of it, and some lie between.", "The hybrid's gaps of these glasses can miss those of real films by about 2 eV either way. Silica's is 9.9 eV against a measured 8.9 (Afanas'ev and Stesmans, 2000), and MgO's barriers on GaN are 2.3 eV for holes and 0.1 for electrons, against a measured 1.2 and 2.8 (Supardan and colleagues, 2019)."], "quench_ps": 13.8, "partly_crystallised": false, "strongest_bragg_peak_of_the_cations": 0.17, "barriers_ev": {"electrons": 3.064, "holes": 2.623}, "r2scan_gap_at_one_k_point_ev": 1.601, "largest_force_left_ev_angstrom": 0.07, "structure_from_learned_potential": {"lattice_angstrom": [[9.567, 5.524, 0.0], [-9.567, 5.524, 0.0], [0.0, 0.0, 50.415]], "sites_fractional": [["Ga", 0.0153, 0.4914, 0.5535], ["Ga", 0.1576, 0.828, 0.5564], ["Ga", 0.9902, 0.9975, 0.558], ["Ga", 0.1608, 0.3417, 0.5547], ["Ga", 0.3198, 0.6566, 0.5624], ["Ga", 0.3284, 0.1706, 0.5564], ["Ga", 0.499, 0.4916, 0.5573], ["Ga", 0.663, 0.8269, 0.556], ["Ga", 0.4958, 1.0, 0.5583], ["Ga", 0.676, 0.3321, 0.5576], ["Ga", 0.8351, 0.6626, 0.5546], ["Ga", 0.8355, 0.1672, 0.556], ["N", 0.1696, 0.6704, 0.5433], ["N", 0.3267, 0.9995, 0.5457], ["N", 0.1576, 0.166, 0.5446], ["N", 0.3407, 0.5024, 0.5447], ["N", 0.495, 0.8302, 0.5464], ["N", 0.5066, 0.3305, 0.5447], ["N", 0.6636, 0.6589, 0.544], ["N", 0.826, 0.9952, 0.5435], ["N", 0.6639, 0.1629, 0.5443], ["N", 0.8428, 0.4969, 0.5436], ["N", 0.9953, 0.8351, 0.5435], ["N", 0.9926, 0.3219, 0.5391], ["Ga", 0.1684, 0.6676, 0.5051], ["Ga", 0.3329, 0.9999, 0.5059], ["Ga", 0.1643, 0.1663, 0.5056], ["Ga", 0.3349, 0.5018, 0.5058], ["Ga", 0.4985, 0.8326, 0.5067], ["Ga", 0.5017, 0.3334, 0.5055], ["Ga", 0.6656, 0.6656, 0.5051], ["Ga", 0.8327, 1.0, 0.5052], ["Ga", 0.6667, 0.1662, 0.5056], ["Ga", 0.8346, 0.4987, 0.505], ["Ga", 0.9997, 0.8343, 0.505], ["Ga", 0.9989, 0.3318, 0.5026], ["N", 0.0, 0.5, 0.4923], ["N", 0.1667, 0.8333, 0.4923], ["N", 0.0, 0.0, 0.4923], ["N", 0.1667, 0.3333, 0.4923], ["N", 0.3333, 0.6667, 0.4923], ["N", 0.3333, 0.1667, 0.4923], ["N", 0.5, 0.5, 0.4923], ["N", 0.6667, 0.8333, 0.4923], ["N", 0.5, 0.0, 0.4923], ["N", 0.6667, 0.3333, 0.4923], ["N", 0.8333, 0.6667, 0.4923], ["N", 0.8333, 0.1667, 0.4923], ["Ga", 0.0, 0.5, 0.4535], ["Ga", 0.1667, 0.8333, 0.4535], ["Ga", 0.0, 0.0, 0.4535], ["Ga", 0.1667, 0.3333, 0.4535], ["Ga", 0.3333, 0.6667, 0.4535], ["Ga", 0.3333, 0.1667, 0.4535], ["Ga", 0.5, 0.5, 0.4535], ["Ga", 0.6667, 0.8333, 0.4535], ["Ga", 0.5, 0.0, 0.4535], ["Ga", 0.6667, 0.3333, 0.4535], ["Ga", 0.8333, 0.6667, 0.4535], ["Ga", 0.8333, 0.1667, 0.4535], ["N", 0.1667, 0.6667, 0.4408], ["N", 0.3333, 1.0, 0.4408], ["N", 0.1667, 0.1667, 0.4408], ["N", 0.3333, 0.5, 0.4408], ["N", 0.5, 0.8333, 0.4408], ["N", 0.5, 0.3333, 0.4408], ["N", 0.6667, 0.6667, 0.4408], ["N", 0.8333, 1.0, 0.4408], ["N", 0.6667, 0.1667, 0.4408], ["N", 0.8333, 0.5, 0.4408], ["N", 0.0, 0.8333, 0.4408], ["N", 1.0, 0.3333, 0.4408], ["Ga", 0.1667, 0.6667, 0.402], ["Ga", 0.3333, 1.0, 0.402], ["Ga", 0.1667, 0.1667, 0.402], ["Ga", 0.3333, 0.5, 0.402], ["Ga", 0.5, 0.8333, 0.402], ["Ga", 0.5, 0.3333, 0.402], ["Ga", 0.6667, 0.6667, 0.402], ["Ga", 0.8333, 1.0, 0.402], ["Ga", 0.6667, 0.1667, 0.402], ["Ga", 0.8333, 0.5, 0.402], ["Ga", 0.0, 0.8333, 0.402], ["Ga", 1.0, 0.3333, 0.402], ["N", 0.0, 0.5, 0.3893], ["N", 0.1667, 0.8333, 0.3893], ["N", 0.0, 0.0, 0.3893], ["N", 0.1667, 0.3333, 0.3893], ["N", 0.3333, 0.6667, 0.3893], ["N", 0.3333, 0.1667, 0.3893], ["N", 0.5, 0.5, 0.3893], ["N", 0.6667, 0.8333, 0.3893], ["N", 0.5, 0.0, 0.3893], ["N", 0.6667, 0.3333, 0.3893], ["N", 0.8333, 0.6667, 0.3893], ["N", 0.8333, 0.1667, 0.3893], ["Ga", 0.0, 0.5, 0.3505], ["Ga", 0.1667, 0.8333, 0.3505], ["Ga", 0.0, 0.0, 0.3505], ["Ga", 0.1667, 0.3333, 0.3505], ["Ga", 0.3333, 0.6667, 0.3505], ["Ga", 0.3333, 0.1667, 0.3505], ["Ga", 0.5, 0.5, 0.3505], ["Ga", 0.6667, 0.8333, 0.3505], ["Ga", 0.5, 0.0, 0.3505], ["Ga", 0.6667, 0.3333, 0.3505], ["Ga", 0.8333, 0.6667, 0.3505], ["Ga", 0.8333, 0.1667, 0.3505], ["N", 0.1667, 0.6667, 0.3378], ["N", 0.3333, 1.0, 0.3378], ["N", 0.1667, 0.1667, 0.3378], ["N", 0.3333, 0.5, 0.3378], ["N", 0.5, 0.8333, 0.3378], ["N", 0.5, 0.3333, 0.3378], ["N", 0.6667, 0.6667, 0.3378], ["N", 0.8333, 1.0, 0.3378], ["N", 0.6667, 0.1667, 0.3378], ["N", 0.8333, 0.5, 0.3378], ["N", 0.0, 0.8333, 0.3378], ["N", 1.0, 0.3333, 0.3378], ["H", 0.3333, 1.0, 0.3175], ["H", 0.1667, 0.1667, 0.3175], ["H", 0.3333, 0.5, 0.3175], ["H", 0.5, 0.8333, 0.3175], ["H", 0.6667, 0.6667, 0.3175], ["H", 0.6667, 0.1667, 0.3175], ["H", 0.8333, 0.5, 0.3175], ["H", 0.0, 0.8333, 0.3175], ["H", 1.0, 0.3333, 0.3175], ["Ga", 0.002, 0.4976, 0.0001], ["Ga", 0.1731, 0.8367, 0.9998], ["Ga", 0.9968, 0.0007, 0.0002], ["Ga", 0.1688, 0.3306, 0.9999], ["Ga", 0.3327, 0.6652, 0.0011], ["Ga", 0.3359, 0.172, 0.0012], ["Ga", 0.5002, 0.5077, 0.0018], ["Ga", 0.6669, 0.8338, 0.002], ["Ga", 0.4999, 0.0009, 0.0013], ["Ga", 0.6678, 0.3336, 0.9996], ["Ga", 0.8353, 0.6667, 0.0002], ["Ga", 0.8323, 0.1642, 0.0015], ["N", 0.1665, 0.6674, 0.0125], ["N", 0.3346, 0.0045, 0.0132], ["N", 0.1652, 0.1634, 0.0131], ["N", 0.3303, 0.4985, 0.0141], ["N", 0.4992, 0.8333, 0.0131], ["N", 0.5035, 0.3405, 0.0128], ["N", 0.6709, 0.669, 0.0136], ["N", 0.8322, 0.9992, 0.015], ["N", 0.6665, 0.1665, 0.0133], ["N", 0.8365, 0.5007, 0.0124], ["N", 0.0038, 0.8349, 0.0113], ["N", 0.0019, 0.3302, 0.0125], ["Ga", 0.1665, 0.6667, 0.0514], ["Ga", 0.3333, 0.0007, 0.0517], ["Ga", 0.1662, 0.1662, 0.0515], ["Ga", 0.3326, 0.4994, 0.052], ["Ga", 0.5001, 0.8334, 0.0518], ["Ga", 0.501, 0.3344, 0.0515], ["Ga", 0.6676, 0.667, 0.052], ["Ga", 0.8335, 0.0001, 0.0525], ["Ga", 0.6668, 0.1668, 0.0517], ["Ga", 0.8337, 0.4999, 0.0512], ["Ga", 0.0008, 0.834, 0.0509], ["Ga", 0.0006, 0.3327, 0.0514], ["N", 0.0, 0.5, 0.0642], ["N", 0.1667, 0.8333, 0.0642], ["N", 0.0, 0.0, 0.0642], ["N", 0.1667, 0.3333, 0.0642], ["N", 0.3333, 0.6667, 0.0642], ["N", 0.3333, 0.1667, 0.0642], ["N", 0.5, 0.5, 0.0642], ["N", 0.6667, 0.8333, 0.0642], ["N", 0.5, 0.0, 0.0642], ["N", 0.6667, 0.3333, 0.0642], ["N", 0.8333, 0.6667, 0.0642], ["N", 0.8333, 0.1667, 0.0642], ["Ga", 0.0, 0.5, 0.103], ["Ga", 0.1667, 0.8333, 0.103], ["Ga", 0.0, 0.0, 0.103], ["Ga", 0.1667, 0.3333, 0.103], ["Ga", 0.3333, 0.6667, 0.103], ["Ga", 0.3333, 0.1667, 0.103], ["Ga", 0.5, 0.5, 0.103], ["Ga", 0.6667, 0.8333, 0.103], ["Ga", 0.5, 0.0, 0.103], ["Ga", 0.6667, 0.3333, 0.103], ["Ga", 0.8333, 0.6667, 0.103], ["Ga", 0.8333, 0.1667, 0.103], ["N", 0.1667, 0.6667, 0.1157], ["N", 0.3333, 1.0, 0.1157], ["N", 0.1667, 0.1667, 0.1157], ["N", 0.3333, 0.5, 0.1157], ["N", 0.5, 0.8333, 0.1157], ["N", 0.5, 0.3333, 0.1157], ["N", 0.6667, 0.6667, 0.1157], ["N", 0.8333, 1.0, 0.1157], ["N", 0.6667, 0.1667, 0.1157], ["N", 0.8333, 0.5, 0.1157], ["N", 0.0, 0.8333, 0.1157], ["N", 1.0, 0.3333, 0.1157], ["Ga", 0.1667, 0.6667, 0.1545], ["Ga", 0.3333, 1.0, 0.1545], ["Ga", 0.1667, 0.1667, 0.1545], ["Ga", 0.3333, 0.5, 0.1545], ["Ga", 0.5, 0.8333, 0.1545], ["Ga", 0.5, 0.3333, 0.1545], ["Ga", 0.6667, 0.6667, 0.1545], ["Ga", 0.8333, 1.0, 0.1545], ["Ga", 0.6667, 0.1667, 0.1545], ["Ga", 0.8333, 0.5, 0.1545], ["Ga", 0.0, 0.8333, 0.1545], ["Ga", 1.0, 0.3333, 0.1545], ["N", 0.0, 0.5, 0.1672], ["N", 0.1667, 0.8333, 0.1672], ["N", 0.0, 0.0, 0.1672], ["N", 0.1667, 0.3333, 0.1672], ["N", 0.3333, 0.6667, 0.1672], ["N", 0.3333, 0.1667, 0.1672], ["N", 0.5, 0.5, 0.1672], ["N", 0.6667, 0.8333, 0.1672], ["N", 0.5, 0.0, 0.1672], ["N", 0.6667, 0.3333, 0.1672], ["N", 0.8333, 0.6667, 0.1672], ["N", 0.8333, 0.1667, 0.1672], ["Ga", 0.0, 0.5, 0.2061], ["Ga", 0.1667, 0.8333, 0.2061], ["Ga", 0.0, 0.0, 0.2061], ["Ga", 0.1667, 0.3333, 0.2061], ["Ga", 0.3333, 0.6667, 0.2061], ["Ga", 0.3333, 0.1667, 0.2061], ["Ga", 0.5, 0.5, 0.2061], ["Ga", 0.6667, 0.8333, 0.2061], ["Ga", 0.5, 0.0, 0.2061], ["Ga", 0.6667, 0.3333, 0.2061], ["Ga", 0.8333, 0.6667, 0.2061], ["Ga", 0.8333, 0.1667, 0.2061], ["N", 0.1667, 0.6667, 0.2188], ["N", 0.3333, 1.0, 0.2188], ["N", 0.1667, 0.1667, 0.2188], ["N", 0.3333, 0.5, 0.2188], ["N", 0.5, 0.8333, 0.2188], ["N", 0.5, 0.3333, 0.2188], ["N", 0.6667, 0.6667, 0.2188], ["N", 0.8333, 1.0, 0.2188], ["N", 0.6667, 0.1667, 0.2188], ["N", 0.8333, 0.5, 0.2188], ["N", 0.0, 0.8333, 0.2188], ["N", 1.0, 0.3333, 0.2188], ["H", 0.3333, 1.0, 0.239], ["H", 0.1667, 0.1667, 0.239], ["H", 0.3333, 0.5, 0.239], ["H", 0.5, 0.8333, 0.239], ["H", 0.6667, 0.6667, 0.239], ["H", 0.6667, 0.1667, 0.239], ["H", 0.8333, 0.5, 0.239], ["H", 0.0, 0.8333, 0.239], ["H", 1.0, 0.3333, 0.239], ["O", 0.0364, 0.8775, 0.9139], ["O", 0.565, 0.8976, 0.731], ["B", 0.5393, 0.0091, 0.7372], ["B", 0.3656, 0.0237, 0.7023], ["B", 0.2081, 0.1212, 0.6859], ["O", 0.4041, 0.7668, 0.6426], ["O", 0.9984, 0.3963, 0.7233], ["B", 0.4764, 0.0656, 0.6182], ["O", 0.5316, 0.168, 0.9198], ["B", 0.0139, 0.8664, 0.6942], ["Mg", 0.6797, 0.1681, 0.9443], ["O", 0.8751, 0.3397, 0.9277], ["Mg", 0.3404, 0.2918, 0.7244], ["O", 0.8941, 0.384, 0.6807], ["B", 0.1453, 0.6851, 0.869], ["O", 0.3392, 0.6537, 0.9651], ["O", 0.7797, 0.973, 0.6261], ["O", 0.6885, 0.5241, 0.9289], ["O", 0.4935, 0.4981, 0.7142], ["B", 0.9643, 0.371, 0.7777], ["O", 0.1431, 0.6843, 0.8939], ["B", 0.1412, 0.4697, 0.7168], ["B", 0.5724, 0.5594, 0.7962], ["Mg", 0.4214, 0.6562, 0.7188], ["O", 0.2148, 0.3316, 0.9645], ["O", 0.4952, 0.4196, 0.7925], ["B", 0.8724, 0.2667, 0.9054], ["O", 0.7527, 0.138, 0.905], ["Mg", 0.9027, 0.0478, 0.693], ["O", 0.9517, 0.0145, 0.9654], ["O", 0.0456, 0.0786, 0.7782], ["O", 0.5028, 0.567, 0.9665], ["O", 0.9829, 0.2492, 0.7702], ["Mg", 0.2726, 0.5139, 0.7714], ["O", 0.4802, 0.7545, 0.685], ["O", 0.521, 0.0711, 0.593], ["O", 0.7588, 0.2951, 0.7198], ["Mg", 0.0343, 0.3784, 0.6107], ["O", 0.0064, 0.8113, 0.6679], ["O", 0.9493, 0.3562, 0.8427], ["O", 0.4981, 0.4689, 0.5968], ["B", 0.6039, 0.6996, 0.7601], ["O", 0.67, 0.3176, 0.9644], ["B", 0.8337, 0.5064, 0.5976], ["Mg", 0.2081, 0.8885, 0.6511], ["O", 0.2157, 0.2514, 0.6929], ["O", 0.4129, 0.2927, 0.6319], ["B", 0.0069, 0.9491, 0.7766], ["O", 0.8173, 0.0309, 0.728], ["O", 0.7046, 0.7955, 0.7418], ["B", 0.2976, 0.6918, 0.6212], ["O", 0.9614, 0.7872, 0.715], ["O", 0.3483, 0.7352, 0.5957], ["B", 0.2797, 0.4806, 0.6439], ["O", 0.2328, 0.0971, 0.6582], ["O", 0.3654, 0.3433, 0.9294], ["Mg", 0.5416, 0.3266, 0.938], ["Mg", 0.8477, 0.716, 0.745], ["B", 0.4323, 0.6919, 0.6615], ["O", 0.351, 0.2113, 0.965], ["O", 0.0973, 0.7894, 0.5912], ["O", 0.4762, 0.997, 0.9646], ["O", 0.4089, 0.5603, 0.6556], ["O", 0.233, 0.5578, 0.7347], ["B", 0.152, 0.3224, 0.6788], ["Mg", 0.6693, 0.635, 0.6113], ["O", 0.789, 0.829, 0.9154], ["O", 0.316, 0.2321, 0.5897], ["B", 0.655, 0.067, 0.8834], ["O", 0.3429, 0.0479, 0.6253], ["O", 0.4005, 0.5758, 0.9264], ["B", 0.4262, 0.3548, 0.7687], ["O", 0.8344, 0.346, 0.7738], ["Mg", 0.6729, 0.6944, 0.9428], ["B", 0.0262, 0.364, 0.8637], ["B", 0.8802, 0.7911, 0.6556], ["O", 0.192, 0.3468, 0.6511], ["B", 0.8812, 0.3633, 0.7074], ["B", 0.9284, 0.3028, 0.6654], ["B", 0.2988, 0.4767, 0.8683], ["O", 0.7013, 0.8095, 0.5922], ["O", 0.5663, 0.0883, 0.6382], ["O", 0.948, 0.9835, 0.5942], ["B", 0.4114, 0.332, 0.6055], ["O", 0.6673, 0.6472, 0.7766], ["O", 0.7372, 0.367, 0.5951], ["B", 0.4256, 0.5814, 0.8273], ["Mg", 0.1327, 0.5231, 0.8235], ["B", 0.914, 0.8571, 0.914], ["B", 0.6966, 0.9133, 0.7329], ["B", 0.3494, 0.931, 0.9523], ["B", 0.4057, 0.5942, 0.9539], ["O", 0.9027, 0.2905, 0.6397], ["B", 0.9427, 0.4604, 0.943], ["O", 0.6933, 0.0805, 0.8588], ["O", 0.1693, 0.4386, 0.8581], ["O", 0.9835, 0.3165, 0.8889], ["O", 0.995, 0.2362, 0.6789], ["O", 0.8216, 0.6676, 0.9636], ["B", 0.9679, 0.1449, 0.7871], ["O", 0.3094, 0.3561, 0.7609], ["O", 0.0814, 0.4793, 0.787], ["Mg", 0.739, 0.1902, 0.6157], ["O", 0.1935, 0.4522, 0.6934], ["O", 0.8781, 0.2126, 0.5903], ["O", 0.8463, 0.8919, 0.6648], ["O", 0.7953, 0.1069, 0.9654], ["O", 0.1442, 0.6778, 0.8442], ["Mg", 0.127, 0.7761, 0.925], ["O", 0.3476, 0.9441, 0.6807], ["O", 0.3194, 0.5573, 0.8115], ["B", 0.331, 0.154, 0.6384], ["O", 0.2177, 0.8504, 0.9634], ["O", 0.4347, 0.0179, 0.7246], ["Mg", 0.822, 0.1963, 0.7448], ["O", 0.6195, 0.1009, 0.7556], ["O", 0.5589, 0.6215, 0.8182], ["O", 0.7249, 0.007, 0.6705], ["O", 0.5182, 0.9862, 0.8926], ["Mg", 0.521, 0.9438, 0.6663], ["O", 0.2286, 0.5385, 0.6266], ["O", 0.3157, 0.1176, 0.7039], ["O", 0.48, 0.2952, 0.7524], ["O", 0.4711, 0.6596, 0.759], ["B", 0.8199, 0.994, 0.9633], ["O", 0.9714, 0.8242, 0.7744], ["Mg", 0.8083, 0.1737, 0.8307], ["B", 0.2996, 0.29, 0.9541], ["O", 0.8927, 0.1013, 0.8086], ["B", 0.3583, 0.448, 0.9152], ["O", 0.8006, 0.6054, 0.5901], ["O", 0.4143, 0.5663, 0.8549], ["O", 0.7017, 0.8602, 0.9653], ["O", 0.1394, 0.4661, 0.5785], ["Mg", 0.6621, 0.3054, 0.7518], ["B", 0.4647, 0.0357, 0.9112], ["B", 0.8084, 0.5799, 0.9426], ["O", 0.9311, 0.5766, 0.9356], ["O", 0.1773, 0.7241, 0.6288], ["O", 0.01, 0.4624, 0.9649], ["O", 0.7987, 0.6902, 0.64], ["B", 0.7759, 0.9547, 0.6526], ["O", 0.9696, 0.549, 0.6068], ["O", 0.0697, 0.0114, 0.6954], ["B", 0.0823, 0.6915, 0.6082], ["B", 0.6059, 0.5074, 0.7224], ["B", 0.8173, 0.9252, 0.6034], ["O", 0.3059, 0.4136, 0.8908], ["O", 0.7178, 0.5238, 0.7323], ["O", 0.3421, 0.9352, 0.9248]]}, "structure_after_r2scan": {"lattice_angstrom": [[9.567, 5.524, 0.0], [-9.567, 5.524, 0.0], [0.0, 0.0, 50.415]], "sites_fractional": [["Ga", 0.0155, 0.4933, 0.5532], ["Ga", 0.1586, 0.8299, 0.5561], ["Ga", 0.9906, 0.9988, 0.5576], ["Ga", 0.162, 0.3433, 0.5545], ["Ga", 0.3199, 0.6577, 0.5619], ["Ga", 0.3297, 0.1726, 0.5563], ["Ga", 0.5001, 0.4936, 0.5569], ["Ga", 0.6631, 0.8281, 0.5555], ["Ga", 0.4973, 0.0008, 0.5582], ["Ga", 0.6765, 0.3331, 0.5575], ["Ga", 0.8353, 0.6638, 0.5547], ["Ga", 0.8372, 0.1698, 0.5554], ["N", 0.1699, 0.6722, 0.543], ["N", 0.3283, 0.0013, 0.5459], ["N", 0.1586, 0.1675, 0.5448], ["N", 0.3415, 0.5033, 0.5444], ["N", 0.4956, 0.8314, 0.546], ["N", 0.5074, 0.3321, 0.5445], ["N", 0.6649, 0.6606, 0.5439], ["N", 0.8267, 0.9968, 0.5434], ["N", 0.6649, 0.1645, 0.5441], ["N", 0.8433, 0.4987, 0.5436], ["N", 0.9954, 0.8362, 0.5435], ["N", 0.9948, 0.3249, 0.5388], ["Ga", 0.1685, 0.6679, 0.505], ["Ga", 0.3332, 0.0002, 0.506], ["Ga", 0.1644, 0.1666, 0.5056], ["Ga", 0.3351, 0.5021, 0.5056], ["Ga", 0.4985, 0.8328, 0.5066], ["Ga", 0.5018, 0.3337, 0.5055], ["Ga", 0.6658, 0.6657, 0.5051], ["Ga", 0.8328, 0.0002, 0.5051], ["Ga", 0.6667, 0.1665, 0.5055], ["Ga", 0.8346, 0.4991, 0.505], ["Ga", 0.9995, 0.8343, 0.505], ["Ga", 0.9991, 0.3321, 0.5024], ["N", 0.0, 0.5, 0.4923], ["N", 0.1667, 0.8333, 0.4923], ["N", 0.0, 0.0, 0.4923], ["N", 0.1667, 0.3333, 0.4923], ["N", 0.3333, 0.6667, 0.4923], ["N", 0.3333, 0.1667, 0.4923], ["N", 0.5, 0.5, 0.4923], ["N", 0.6667, 0.8333, 0.4923], ["N", 0.5, 0.0, 0.4923], ["N", 0.6667, 0.3333, 0.4923], ["N", 0.8333, 0.6667, 0.4923], ["N", 0.8333, 0.1667, 0.4923], ["Ga", 0.0, 0.5, 0.4535], ["Ga", 0.1667, 0.8333, 0.4535], ["Ga", 0.0, 0.0, 0.4535], ["Ga", 0.1667, 0.3333, 0.4535], ["Ga", 0.3333, 0.6667, 0.4535], ["Ga", 0.3333, 0.1667, 0.4535], ["Ga", 0.5, 0.5, 0.4535], ["Ga", 0.6667, 0.8333, 0.4535], ["Ga", 0.5, 0.0, 0.4535], ["Ga", 0.6667, 0.3333, 0.4535], ["Ga", 0.8333, 0.6667, 0.4535], ["Ga", 0.8333, 0.1667, 0.4535], ["N", 0.1667, 0.6667, 0.4408], ["N", 0.3333, 1.0, 0.4408], ["N", 0.1667, 0.1667, 0.4408], ["N", 0.3333, 0.5, 0.4408], ["N", 0.5, 0.8333, 0.4408], ["N", 0.5, 0.3333, 0.4408], ["N", 0.6667, 0.6667, 0.4408], ["N", 0.8333, 1.0, 0.4408], ["N", 0.6667, 0.1667, 0.4408], ["N", 0.8333, 0.5, 0.4408], ["N", 0.0, 0.8333, 0.4408], ["N", 1.0, 0.3333, 0.4408], ["Ga", 0.1667, 0.6667, 0.402], ["Ga", 0.3333, 1.0, 0.402], ["Ga", 0.1667, 0.1667, 0.402], ["Ga", 0.3333, 0.5, 0.402], ["Ga", 0.5, 0.8333, 0.402], ["Ga", 0.5, 0.3333, 0.402], ["Ga", 0.6667, 0.6667, 0.402], ["Ga", 0.8333, 1.0, 0.402], ["Ga", 0.6667, 0.1667, 0.402], ["Ga", 0.8333, 0.5, 0.402], ["Ga", 0.0, 0.8333, 0.402], ["Ga", 1.0, 0.3333, 0.402], ["N", 0.0, 0.5, 0.3893], ["N", 0.1667, 0.8333, 0.3893], ["N", 0.0, 0.0, 0.3893], ["N", 0.1667, 0.3333, 0.3893], ["N", 0.3333, 0.6667, 0.3893], ["N", 0.3333, 0.1667, 0.3893], ["N", 0.5, 0.5, 0.3893], ["N", 0.6667, 0.8333, 0.3893], ["N", 0.5, 0.0, 0.3893], ["N", 0.6667, 0.3333, 0.3893], ["N", 0.8333, 0.6667, 0.3893], ["N", 0.8333, 0.1667, 0.3893], ["Ga", 0.0, 0.5, 0.3505], ["Ga", 0.1667, 0.8333, 0.3505], ["Ga", 0.0, 0.0, 0.3505], ["Ga", 0.1667, 0.3333, 0.3505], ["Ga", 0.3333, 0.6667, 0.3505], ["Ga", 0.3333, 0.1667, 0.3505], ["Ga", 0.5, 0.5, 0.3505], ["Ga", 0.6667, 0.8333, 0.3505], ["Ga", 0.5, 0.0, 0.3505], ["Ga", 0.6667, 0.3333, 0.3505], ["Ga", 0.8333, 0.6667, 0.3505], ["Ga", 0.8333, 0.1667, 0.3505], ["N", 0.1667, 0.6667, 0.3378], ["N", 0.3333, 1.0, 0.3378], ["N", 0.1667, 0.1667, 0.3378], ["N", 0.3333, 0.5, 0.3378], ["N", 0.5, 0.8333, 0.3378], ["N", 0.5, 0.3333, 0.3378], ["N", 0.6667, 0.6667, 0.3378], ["N", 0.8333, 1.0, 0.3378], ["N", 0.6667, 0.1667, 0.3378], ["N", 0.8333, 0.5, 0.3378], ["N", 0.0, 0.8333, 0.3378], ["N", 1.0, 0.3333, 0.3378], ["H", 0.3333, 1.0, 0.3175], ["H", 0.1667, 0.1667, 0.3175], ["H", 0.3333, 0.5, 0.3175], ["H", 0.5, 0.8333, 0.3175], ["H", 0.6667, 0.6667, 0.3175], ["H", 0.6667, 0.1667, 0.3175], ["H", 0.8333, 0.5, 0.3175], ["H", 0.0, 0.8333, 0.3175], ["H", 1.0, 0.3333, 0.3175], ["Ga", 0.0014, 0.4972, 0.9999], ["Ga", 0.1729, 0.8363, 0.9995], ["Ga", 0.9965, 0.0008, 0.9999], ["Ga", 0.168, 0.33, 0.9998], ["Ga", 0.3321, 0.6646, 0.0008], ["Ga", 0.3353, 0.1716, 0.0012], ["Ga", 0.4992, 0.5075, 0.0011], ["Ga", 0.6663, 0.834, 0.0019], ["Ga", 0.4993, 0.0003, 0.0009], ["Ga", 0.6678, 0.3339, 0.9993], ["Ga", 0.8349, 0.6662, 0.0], ["Ga", 0.8316, 0.164, 0.0011], ["N", 0.1662, 0.6669, 0.0122], ["N", 0.3345, 0.004, 0.013], ["N", 0.1646, 0.163, 0.013], ["N", 0.3302, 0.4981, 0.0138], ["N", 0.4986, 0.833, 0.0129], ["N", 0.5034, 0.3407, 0.0125], ["N", 0.6699, 0.6688, 0.0132], ["N", 0.832, 0.9995, 0.0148], ["N", 0.6661, 0.1663, 0.0129], ["N", 0.8362, 0.5006, 0.0123], ["N", 0.0036, 0.8348, 0.011], ["N", 0.0012, 0.33, 0.0123], ["Ga", 0.1664, 0.6666, 0.0513], ["Ga", 0.3333, 0.0006, 0.0517], ["Ga", 0.166, 0.1661, 0.0516], ["Ga", 0.3326, 0.4994, 0.0519], ["Ga", 0.4999, 0.8334, 0.0517], ["Ga", 0.501, 0.3348, 0.0514], ["Ga", 0.6673, 0.6669, 0.0518], ["Ga", 0.8335, 0.0002, 0.0524], ["Ga", 0.6667, 0.1667, 0.0516], ["Ga", 0.8337, 0.4999, 0.0512], ["Ga", 0.0007, 0.8339, 0.0508], ["Ga", 0.0005, 0.3326, 0.0513], ["N", 0.0, 0.5, 0.0642], ["N", 0.1667, 0.8333, 0.0642], ["N", 0.0, 0.0, 0.0642], ["N", 0.1667, 0.3333, 0.0642], ["N", 0.3333, 0.6667, 0.0642], ["N", 0.3333, 0.1667, 0.0642], ["N", 0.5, 0.5, 0.0642], ["N", 0.6667, 0.8333, 0.0642], ["N", 0.5, 0.0, 0.0642], ["N", 0.6667, 0.3333, 0.0642], ["N", 0.8333, 0.6667, 0.0642], ["N", 0.8333, 0.1667, 0.0642], ["Ga", 0.0, 0.5, 0.103], ["Ga", 0.1667, 0.8333, 0.103], ["Ga", 0.0, 0.0, 0.103], ["Ga", 0.1667, 0.3333, 0.103], ["Ga", 0.3333, 0.6667, 0.103], ["Ga", 0.3333, 0.1667, 0.103], ["Ga", 0.5, 0.5, 0.103], ["Ga", 0.6667, 0.8333, 0.103], ["Ga", 0.5, 0.0, 0.103], ["Ga", 0.6667, 0.3333, 0.103], ["Ga", 0.8333, 0.6667, 0.103], ["Ga", 0.8333, 0.1667, 0.103], ["N", 0.1667, 0.6667, 0.1157], ["N", 0.3333, 1.0, 0.1157], ["N", 0.1667, 0.1667, 0.1157], ["N", 0.3333, 0.5, 0.1157], ["N", 0.5, 0.8333, 0.1157], ["N", 0.5, 0.3333, 0.1157], ["N", 0.6667, 0.6667, 0.1157], ["N", 0.8333, 1.0, 0.1157], ["N", 0.6667, 0.1667, 0.1157], ["N", 0.8333, 0.5, 0.1157], ["N", 0.0, 0.8333, 0.1157], ["N", 1.0, 0.3333, 0.1157], ["Ga", 0.1667, 0.6667, 0.1545], ["Ga", 0.3333, 1.0, 0.1545], ["Ga", 0.1667, 0.1667, 0.1545], ["Ga", 0.3333, 0.5, 0.1545], ["Ga", 0.5, 0.8333, 0.1545], ["Ga", 0.5, 0.3333, 0.1545], ["Ga", 0.6667, 0.6667, 0.1545], ["Ga", 0.8333, 1.0, 0.1545], ["Ga", 0.6667, 0.1667, 0.1545], ["Ga", 0.8333, 0.5, 0.1545], ["Ga", 0.0, 0.8333, 0.1545], ["Ga", 1.0, 0.3333, 0.1545], ["N", 0.0, 0.5, 0.1672], ["N", 0.1667, 0.8333, 0.1672], ["N", 0.0, 0.0, 0.1672], ["N", 0.1667, 0.3333, 0.1672], ["N", 0.3333, 0.6667, 0.1672], ["N", 0.3333, 0.1667, 0.1672], ["N", 0.5, 0.5, 0.1672], ["N", 0.6667, 0.8333, 0.1672], ["N", 0.5, 0.0, 0.1672], ["N", 0.6667, 0.3333, 0.1672], ["N", 0.8333, 0.6667, 0.1672], ["N", 0.8333, 0.1667, 0.1672], ["Ga", 0.0, 0.5, 0.2061], ["Ga", 0.1667, 0.8333, 0.2061], ["Ga", 0.0, 0.0, 0.2061], ["Ga", 0.1667, 0.3333, 0.2061], ["Ga", 0.3333, 0.6667, 0.2061], ["Ga", 0.3333, 0.1667, 0.2061], ["Ga", 0.5, 0.5, 0.2061], ["Ga", 0.6667, 0.8333, 0.2061], ["Ga", 0.5, 0.0, 0.2061], ["Ga", 0.6667, 0.3333, 0.2061], ["Ga", 0.8333, 0.6667, 0.2061], ["Ga", 0.8333, 0.1667, 0.2061], ["N", 0.1667, 0.6667, 0.2188], ["N", 0.3333, 1.0, 0.2188], ["N", 0.1667, 0.1667, 0.2188], ["N", 0.3333, 0.5, 0.2188], ["N", 0.5, 0.8333, 0.2188], ["N", 0.5, 0.3333, 0.2188], ["N", 0.6667, 0.6667, 0.2188], ["N", 0.8333, 1.0, 0.2188], ["N", 0.6667, 0.1667, 0.2188], ["N", 0.8333, 0.5, 0.2188], ["N", 0.0, 0.8333, 0.2188], ["N", 1.0, 0.3333, 0.2188], ["H", 0.3333, 1.0, 0.239], ["H", 0.1667, 0.1667, 0.239], ["H", 0.3333, 0.5, 0.239], ["H", 0.5, 0.8333, 0.239], ["H", 0.6667, 0.6667, 0.239], ["H", 0.6667, 0.1667, 0.239], ["H", 0.8333, 0.5, 0.239], ["H", 0.0, 0.8333, 0.239], ["H", 1.0, 0.3333, 0.239], ["O", 0.0351, 0.8794, 0.914], ["O", 0.5884, 0.9196, 0.7296], ["B", 0.5622, 0.0305, 0.7363], ["B", 0.3814, 0.0371, 0.7023], ["B", 0.2242, 0.1327, 0.6857], ["O", 0.4062, 0.7763, 0.6423], ["O", 0.0195, 0.4161, 0.7221], ["B", 0.4871, 0.07, 0.6182], ["O", 0.5282, 0.1687, 0.92], ["B", 0.0233, 0.8763, 0.6923], ["Mg", 0.6778, 0.1683, 0.9441], ["O", 0.8732, 0.338, 0.927], ["Mg", 0.3594, 0.3085, 0.7234], ["O", 0.9178, 0.4056, 0.6792], ["B", 0.1596, 0.7045, 0.868], ["O", 0.3359, 0.6502, 0.9647], ["O", 0.7741, 0.9853, 0.6243], ["O", 0.6842, 0.5223, 0.9285], ["O", 0.5162, 0.5167, 0.7134], ["B", 0.985, 0.3995, 0.7771], ["O", 0.1434, 0.6931, 0.8926], ["B", 0.1628, 0.4869, 0.7157], ["B", 0.5901, 0.5791, 0.7968], ["Mg", 0.4443, 0.676, 0.7183], ["O", 0.209, 0.326, 0.9643], ["O", 0.5181, 0.4412, 0.7908], ["B", 0.8661, 0.2714, 0.9035], ["O", 0.7455, 0.1436, 0.9022], ["Mg", 0.9226, 0.0625, 0.6919], ["O", 0.9489, 0.0108, 0.965], ["O", 0.058, 0.1045, 0.782], ["O", 0.4967, 0.5598, 0.965], ["O", 0.0064, 0.2784, 0.7701], ["Mg", 0.2915, 0.5324, 0.7707], ["O", 0.4958, 0.7652, 0.6835], ["O", 0.5305, 0.0679, 0.5932], ["O", 0.7808, 0.3204, 0.7184], ["Mg", 0.0367, 0.3892, 0.6101], ["O", 0.0205, 0.8266, 0.6656], ["O", 0.9543, 0.3866, 0.8405], ["O", 0.5003, 0.4737, 0.5961], ["B", 0.6249, 0.7249, 0.7611], ["O", 0.6713, 0.3205, 0.9638], ["B", 0.833, 0.5075, 0.5976], ["Mg", 0.2215, 0.8966, 0.651], ["O", 0.2304, 0.2629, 0.6926], ["O", 0.4271, 0.3002, 0.6313], ["B", 0.0271, 0.979, 0.7776], ["O", 0.8406, 0.0529, 0.7273], ["O", 0.727, 0.8202, 0.7429], ["B", 0.2997, 0.6987, 0.6208], ["O", 0.9551, 0.7913, 0.7115], ["O", 0.3499, 0.7388, 0.5952], ["B", 0.2914, 0.4912, 0.6429], ["O", 0.248, 0.108, 0.6581], ["O", 0.3516, 0.3291, 0.9285], ["Mg", 0.5361, 0.326, 0.9384], ["Mg", 0.8687, 0.7415, 0.7447], ["B", 0.4431, 0.7035, 0.6601], ["O", 0.3482, 0.2079, 0.965], ["O", 0.0961, 0.7903, 0.5906], ["O", 0.4762, 0.9968, 0.9641], ["O", 0.4253, 0.5752, 0.6527], ["O", 0.2549, 0.5753, 0.7335], ["B", 0.1699, 0.3359, 0.6782], ["Mg", 0.6688, 0.6395, 0.6118], ["O", 0.7867, 0.8277, 0.9153], ["O", 0.3217, 0.2349, 0.5897], ["B", 0.6464, 0.0863, 0.8805], ["O", 0.3544, 0.0549, 0.6249], ["O", 0.3763, 0.5574, 0.926], ["B", 0.4463, 0.3746, 0.7675], ["O", 0.854, 0.3712, 0.7732], ["Mg", 0.6717, 0.6935, 0.9432], ["B", 0.0232, 0.3818, 0.8618], ["B", 0.8979, 0.8152, 0.6531], ["O", 0.2105, 0.3573, 0.6507], ["B", 0.9035, 0.3862, 0.706], ["B", 0.9452, 0.3165, 0.6648], ["B", 0.2899, 0.4666, 0.8678], ["O", 0.6996, 0.8125, 0.5919], ["O", 0.5767, 0.0961, 0.6385], ["O", 0.9453, 0.9864, 0.5937], ["B", 0.4181, 0.3368, 0.6051], ["O", 0.6873, 0.6767, 0.7787], ["O", 0.7389, 0.3685, 0.5945], ["B", 0.4315, 0.5769, 0.828], ["Mg", 0.1491, 0.546, 0.8225], ["B", 0.9125, 0.858, 0.9144], ["B", 0.72, 0.9363, 0.7329], ["B", 0.3491, 0.9306, 0.9519], ["B", 0.3951, 0.5838, 0.9533], ["O", 0.912, 0.2936, 0.6394], ["B", 0.9383, 0.4581, 0.9426], ["O", 0.6818, 0.1171, 0.8558], ["O", 0.1683, 0.4505, 0.8572], ["O", 0.9733, 0.326, 0.8862], ["O", 0.0124, 0.252, 0.6785], ["O", 0.8182, 0.6634, 0.9634], ["B", 0.9783, 0.173, 0.7879], ["O", 0.3298, 0.3762, 0.7596], ["O", 0.1023, 0.5108, 0.7854], ["Mg", 0.7476, 0.1823, 0.616], ["O", 0.2136, 0.4674, 0.6923], ["O", 0.8856, 0.2213, 0.5893], ["O", 0.8854, 0.933, 0.6597], ["O", 0.7946, 0.1064, 0.9648], ["O", 0.1718, 0.7061, 0.8432], ["Mg", 0.1247, 0.7763, 0.9248], ["O", 0.3602, 0.9542, 0.6811], ["O", 0.3302, 0.5613, 0.8114], ["B", 0.3453, 0.1624, 0.6383], ["O", 0.2171, 0.8498, 0.9628], ["O", 0.455, 0.0365, 0.7243], ["Mg", 0.849, 0.2232, 0.7433], ["O", 0.6461, 0.1249, 0.754], ["O", 0.5683, 0.628, 0.8197], ["O", 0.7405, 0.0187, 0.6702], ["O", 0.5103, 0.9972, 0.8896], ["Mg", 0.5348, 0.9552, 0.6668], ["O", 0.2325, 0.5456, 0.6267], ["O", 0.3329, 0.132, 0.7035], ["O", 0.4991, 0.3138, 0.7511], ["O", 0.4912, 0.6801, 0.7586], ["B", 0.8181, 0.9927, 0.9631], ["O", 0.9998, 0.8588, 0.7722], ["Mg", 0.8038, 0.2085, 0.828], ["B", 0.2922, 0.2822, 0.954], ["O", 0.8908, 0.131, 0.8076], ["B", 0.3379, 0.431, 0.9148], ["O", 0.7998, 0.6072, 0.5905], ["O", 0.4117, 0.5431, 0.8549], ["O", 0.699, 0.8591, 0.965], ["O", 0.1422, 0.4702, 0.578], ["Mg", 0.6839, 0.3289, 0.7508], ["B", 0.4609, 0.0384, 0.9104], ["B", 0.8035, 0.5754, 0.9423], ["O", 0.9268, 0.5741, 0.9347], ["O", 0.1798, 0.7297, 0.6283], ["O", 0.0056, 0.4616, 0.9645], ["O", 0.8036, 0.7109, 0.6396], ["B", 0.7929, 0.9768, 0.6507], ["O", 0.9704, 0.5516, 0.6066], ["O", 0.0865, 0.0213, 0.6952], ["B", 0.0823, 0.6949, 0.608], ["B", 0.6253, 0.5254, 0.7234], ["B", 0.8145, 0.9306, 0.6026], ["O", 0.2848, 0.3968, 0.8903], ["O", 0.7358, 0.5444, 0.7346], ["O", 0.3418, 0.9341, 0.9243]]}, "definitions": "The barrier for holes is the channel's valence edge less the insulator's, and that for electrons is the insulator's conduction edge less the channel's. By our own rule, the glass's valence edge passes over one filled level for every 20 anions, which in oxides usually puts it 0.2 to 0.7 eV under the highest, and with nitrogen can put it further. Its conduction edge passes over up to as many empty levels that are spread over fewer than ten atoms.", "run_times": ["r²SCAN and HSE06 on the channel's crystal (4 atoms): 11 s on 16 vCPUs (Intel Xeon).", "melt, quench and vibrations of the glass with PET-MAD, 6 runs (134 atoms): 1,588 to 3,494 s each on 4 vCPUs (AMD EPYC, Intel Xeon).", "r²SCAN relaxation of the glass in the DFT code, 6 runs (134 atoms): 339 to 1,558 s each on 16 vCPUs (AMD EPYC, Intel Xeon).", "levels of the glass in the DFT code, once with HSE06 and twice with dielectric-dependent PBE0, 6 runs (134 atoms): 281 to 859 s each on 16 vCPUs (AMD EPYC, Intel Xeon).", "melt and quench of the insulator on the channel with PET-MAD, 10 runs (318 atoms): 852 to 3,114 s each on 16 vCPUs (AMD EPYC, Intel Xeon).", "r²SCAN relaxation of the stack in the DFT code, 10 runs (408 atoms): 630 to 1,819 s each on 16 vCPUs (AMD EPYC, Intel Xeon)."]}